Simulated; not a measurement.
{"formula": "Y2Zn3Al", "space_group": "Fmmm", "property": "plasma frequency and Fermi velocity", "method": {"name": "r²SCAN", "program": "The DFT code and BoltzTraP2 26.3.1", "known_error": "In our tests on 28 metals, its plasma frequencies missed the measured ones by 13% in the median and were mostly too high, most of all in the magnets Fe and FeSn, at 1.7 and 2.6 times the measured."}, "notes": ["BoltzTraP2 interpolated the bands from 2574 irreducible k-points. The sums over the Fermi surface are at 300 K, without spin–orbit coupling. The plasma frequency is Drude's, unscreened. All electrons are taken to have one mean free path λ, which isn't calculated. Correlations that make electrons heavier are left out.", "The remaining notes are on the crystal's structure and ground state.", "The crystal lies 8 meV per atom above another structure of this formula, one built by analogy with a form of Ca₂Zn₃Ga, in space group Cm."], "structure": {"cell": {"a": 7.216, "b": 8.852, "c": 15.312}, "sites": [["Y", "8f", 0.25, 0.25, 0.25], ["Y", "8g", 0.2432, 0, 0], ["Zn", "8i", 0, 0, 0.1663], ["Zn", "16m", 0, 0.2497, 0.4173], ["Al", "8i", 0, 0, 0.3344]], "relaxed_in": "r²SCAN", "starting_structure": "a calculated one from the Alexandria database"}, "values": {"plasma_frequency_eV": 4.06, "rms_fermi_velocity_1e5_m_per_s": 4.98, "resistivity_times_mean_free_path_1e-16_ohm_m2": 16.1, "lowest_plasma_frequency_eV": 3.92, "highest_plasma_frequency_eV": 4.18, "resistivity_times_mean_free_path_along_best_axis_1e-16_ohm_m2": 15.2, "resistivity_times_mean_free_path_along_worst_axis_1e-16_ohm_m2": 17.9}, "ground_state": {"method": "r²SCAN", "program": "dft", "energy_above_hull_meV_per_atom": 8, "magnetic_order": "none"}, "notes_on_the_results": {"notes": ["The plasma frequency is 4.18 eV along b, 4.08 along c and 3.92 along a, with a root mean square of 4.06. On their own k-mesh, these sums have 0.52 states per eV and atom at the Fermi level.", "The resistivity times λ is 15.2 × 10⁻¹⁶ Ω m² along a, 15.7 along b and 17.9 along c, with a harmonic mean of 16.1."]}, "run_times": {"this_property": ["r²SCAN single point with band energies, 10 runs (12 atoms, 189 k-points): from 9 s (bands at 60 k-points) to 44 s (bands at 1,287 k-points) on 16 vCPUs (AMD EPYC), summing to 4.4 min.", "BoltzTraP2, band interpolation and Boltzmann transport, 5 runs (12 atoms): from 4 s (8 bands, 60 irreducible k-points) to 41 s (9 bands, 2,574 irreducible k-points) on 4 vCPUs (AMD EPYC), summing to 67 s.", "Together these used 74 vCPU-minutes."]}}